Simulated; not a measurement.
{"what": "the B 1s and O 1s XPS lines at a defect", "defect": "a dangling bond on Si, backed by three O", "passivant": "B in place of the Si", "place": "3.1 Å into the amorphous SiO₂ from interface 1, Si(001) under SiO₂", "stack": "SiO₂ on Si(001)", "series": ["XPS lines: one dangling bond's passivants (at H139, a dangling bond on Si, backed by three O) in a stack of SiO₂ on Si(001), by the passivant", "XPS lines: B in place of the Si on the dangling bonds in a stack of SiO₂ on Si(001)"], "model": "The clean cell has 258 atoms and is 12.2 × 12.2 Å in the plane. It repeats 18 Å of Si and 12 Å of amorphous SiO₂, with no vacuum. In the plane the Si has r²SCAN's lattice constant (a = 5.444 Å). The film is one small, fully bonded network of about 2.3 g/cm³, which stands in for the glass. The channel's atoms with one, two and three bonds to O number 2, 6 and 2 at interface 1, and 4, 5 and 2 at interface 2. The cell is one of 48 networks that were annealed by switching bonds under a model of springs, with six H atoms on chosen sorts of site. The learned potential PET-MAD relaxed the lowest, and r²SCAN chose among eight for a low energy, a clean gap, a small field in the channel and a usual density. The cell was aged until 47 anneals and pushes with PET-MAD proposed nothing that r²SCAN put 0.01 eV lower. r²SCAN then relaxed its atoms and its period. A real interface has many local structures, and this is only one.", "method": "XPS binding energies by ΔSCF in VASP 6.6.1, with plane waves to 420 eV and PAW potentials, in the screened hybrid HSE06, the meta-GGA r²SCAN and the GGA PBEsol, each self-consistent. A binding energy is the total energy with one core electron taken from one atom, less the ground state's, with the atoms held. The valence electrons relax about the hole. The hole is spherical and has no spin, and the other core electrons are frozen, so there are no multiplets, spin–orbit splittings, satellites or widths. The structures were relaxed beforehand in our DFT code's HSE06. The runs have the one k-point (¼, ¼, ¼). The electron leaves the cell, and the hole's periodic images are removed by this study's own solution of Komsa and Pasquarello's model, with the layers' calculated optical permittivities. That leaves a lone hole at its nearest interface, with the thick layer on each side going on for ever, and with any layer of under 8.5 Å between them as it is. No layer has free carriers. The defect has the lowest form that a search found near its site, from starts that were built by rule or proposed by learned potentials. It's named as it was built, and its bonds show what it became. Only a few of the added and near atoms have a hole. Most near ones were picked for a bond to an added atom or for the largest change of their potential in our DFT code, so they aren't typical. Each charge has the spin that a search for lower electronic states found in our DFT code, and keeps it with the hole. Of the charges that stayed at the defect, those given are up to three that HSE06 has lowest as the Fermi level crosses the gap of Si, with the one at its top, and the neutral one of a bare O vacancy. None under −4 was tried, and those over +4 only for some impurities and added protons. The defect's own images are removed by that model too, with static permittivities, and its cell is lined up with the clean stack at the far atoms. The PAW files are B_GW, H, O and Si_GW. VASP's warning from BRMIX comes once, as a charged cell's run starts from neutral atoms' densities, and is harmless there. Where mixing didn't settle, a run went on by direct minimisation, and any error from FEXCP is that first try's.", "known_errors": "Against measurements, this study's HSE06 values (r²SCAN's at metals) were off on average by 0.32 eV (28.4%) in 55 shifts of atoms at interfaces or defects (with the right sign in 50 of the 51 of 0.3 eV or more), 0.33 eV (12.1%) in 16 shifts between layers (with the right sign in 16 of the 16 of 0.3 eV or more) and 0.42 eV (42% of a typical shift of 1 eV) in 38 lines counted from another element's or from a metal's Fermi level. Our marks are 25% with nine right signs in ten for each of the first two groups, and 0.5 eV for the third. By those, the first misses. Without GeO₂'s values, whose miss led us to change Ge's PAW file, the first group was 0.29 eV (26.6%) off, and the first misses. 49 more measured values have no calculated one. A measured peak's assignment to a bonding is itself often inferred, and some were measured on another shell, as Ga's and Ge's 3d. Of the shifts in the first two groups, O's 12 were 0.50 eV (32.1%) off. As a test of the frozen core, HSE06's shifts between gas molecules were set against all-electron ΔSCF in PySCF: B 1s was, in one shift, 0.33 eV (7%) too large; O 1s was, on average over 15 shifts, 0.02 eV (1%) off. In r²SCAN, a cell of twice the area moved six shifts in three clean stacks by up to 0.04 eV (4% of a shift of 1 eV), and a 4 × 4 mesh of k-points by up to 0.01. A shift between two layers includes this model's interface dipole. Its error can only be judged from the band offsets, which have the functional's own error too. In our DFT code's HSE06 its barrier for holes from Si into amorphous SiO₂, as a mean over its interfaces, is 0.74 eV (17%) under the median of 4 laboratories' measurements. Over this study's defects the size checks average 0.02, 0.03 and 0.07 eV at charges 0, ±1 and ±2 (about 9, 3 and 6% of the initial-state changes), though far-reaching forms have none. At ±3 and ±4, where few have one, the correction for the defect's images averages 0.4 eV (25%). No higher charge has one, so those are the least sure. ", "notes": ["No value is given where a run didn't converge or gave no result. That is so in HSE06 for B259 in charge 0.", "No value is given where the hole pulls an empty level under the filled ones, and draws electrons into it, which sudden photoemission need not do. That is so in r²SCAN and PBEsol for B259 in charge 0."], "conventions": "A shift is positive where the binding energy is higher, and counts from a layer's mean line in the clean stack: O 1s from that of the amorphous SiO₂. A mean line is that of the layer's regular inner atoms, with their mean initial state and the mean screening of up to three of them. A shift's initial-state part is that of the core's Kohn–Sham level in the ground state, and its final-state part is the rest, which comes from how the hole is screened. Each binding energy is calculated as a difference from the same line in a gas, and put on an absolute scale by the measured B 1s at 202.85 eV in BF₃ (as given in Beach, Lawrence Berkeley Laboratory report LBL-19459, 1985) and O 1s at 539.9 eV in H₂O (as given in Huang, J. Chem. Theory Comput., 20, 7990, 2024). A shift uses no measured value. The valence edge of Si is its bulk's, at the layer's middle in the clean stack, in each functional's own bands, and a crystal's includes spin–orbit coupling. Its distance from this cell's last filled level is our DFT code's, with r²SCAN's for PBEsol. A measurement from the Fermi level is higher by that level's height over the edge. An IAO charge is an atom's charge in our DFT code's intrinsic atomic orbitals, in HSE06, without the hole. Atoms keep their numbers in the clean stack. A depth counts from the plane that divides two layers, which an interface's own atoms can lie on either side of. Both interfaces are Si(001) under SiO₂. Added atoms follow the last. A change is an atom's binding energy with the defect, less its own in the clean stack. Places in Å count from the defect's centre, with z across the layers.", "mean_lines_of_the_clean_stack": [{"line": "O 1s", "layer": "amorphous SiO₂", "inner_atoms": 42, "of_which_a_hole_counts_in_the_mean": 3, "shift_eV": "the zero", "O 1s binding energy from the valence edge of Si, eV": {"HSE06": 532.3, "r²SCAN": 532.63, "PBEsol": 532.79}, "standard_deviation_of_their_initial_state_shifts_in_PBEsol_eV": 0.1, "slope_of_the_layer's_initial_state_shifts_along_z_in_PBEsol_eV_per_nm": 0.11, "part of the line that is screening by the other layers, in the continuum model, eV": -0.22}], "the_same_atoms_in_the_clean_stack": [{"atom": "O176", "place": "1.9 Å into the amorphous SiO₂ from interface 1", "bonds_angstrom": {"Si148": 1.635, "Si138": 1.642}, "bond_angles_degrees": [136], "iao_charge": -0.92, "O 1s shift, eV": {"HSE06": -0.65, "r²SCAN": -0.65, "PBEsol": -0.66}, "parts_of_PBEsol's_shift_eV": {"initial_state": -0.01, "final_state": -0.65}}, {"atom": "O177", "place": "4.3 Å into the amorphous SiO₂ from interface 1", "bonds_angstrom": {"Si157": 1.61, "Si138": 1.62}, "bond_angles_degrees": [138], "iao_charge": -0.93, "O 1s shift, eV": {"HSE06": -0.3, "r²SCAN": -0.3, "PBEsol": -0.3}, "parts_of_PBEsol's_shift_eV": {"initial_state": -0.17, "final_state": -0.13}}], "with_the_defect": [{"charge": "0", "net_spin_moment_mu_B": 0, "Fermi levels at which our DFT code's HSE06 has it lowest of the charges that stayed at the defect, in eV over the valence edge of Si where that layer comes nearest, in a gap of 1.13 eV": [0.0, 1.13], "place": "3.3 Å into the amorphous SiO₂ from interface 1", "new_bonds_angstrom": {"O176–B259": 1.37, "O177–B259": 1.37, "O241–B259": 1.36}, "atoms_with_a_hole": [{"atom": "B259", "which": "added", "place": "3.3 Å into the amorphous SiO₂ from interface 1", "bonds_angstrom": {"O241": 1.364, "O177": 1.369, "O176": 1.374}, "bond_angles_degrees": [120, 120, 121], "iao_charge": 0.73}, {"atom": "O176", "which": "bonded to the added B", "place": "2.0 Å into the amorphous SiO₂ from interface 1", "bonds_angstrom": {"B259": 1.374, "Si148": 1.653}, "bond_angles_degrees": [131], "iao_charge": -0.7, "O 1s shift, eV": {"HSE06": -0.31, "r²SCAN": -0.34, "PBEsol": -0.34}, "parts_of_PBEsol's_shift_eV": {"initial_state": 0.18, "final_state": -0.52}, "change_eV": {"HSE06": 0.34, "r²SCAN": 0.32, "PBEsol": 0.33}, "parts_of_PBEsol's_change_eV": {"initial_state": 0.19, "final_state": 0.14}}, {"atom": "O177", "which": "bonded to the added B", "place": "4.2 Å into the amorphous SiO₂ from interface 1", "bonds_angstrom": {"B259": 1.369, "Si157": 1.615}, "bond_angles_degrees": [129], "iao_charge": -0.72, "O 1s shift, eV": {"HSE06": -0.03, "r²SCAN": -0.05, "PBEsol": -0.05}, "parts_of_PBEsol's_shift_eV": {"initial_state": -0.04, "final_state": -0.01}, "change_eV": {"HSE06": 0.27, "r²SCAN": 0.25, "PBEsol": 0.25}, "parts_of_PBEsol's_change_eV": {"initial_state": 0.13, "final_state": 0.12}}], "near_atoms_angstrom": {"B259": [0.0, 0.0, 0.0], "O241": [0.18, -1.29, 0.41], "O177": [-0.48, 0.93, 0.88], "O176": [0.3, 0.38, -1.29], "Si157": [0.32, 1.79, 1.99], "Si148": [0.53, 1.88, -1.95], "Si167": [1.12, -2.23, 1.33], "O208": [1.88, 1.79, 1.51], "O232": [1.55, 2.69, -0.98], "O253": [2.64, -1.74, 1.08], "O207": [-0.88, 2.7, -1.95], "O258": [0.16, 1.11, 3.45], "Si145": [2.51, 2.69, 0.32], "O192": [0.89, -2.09, 2.94], "O220": [-0.19, 3.31, 1.91], "H141": [-1.73, -3.47, -0.19], "O252": [0.85, -3.76, 0.92]}, "PBEsol's initial-state changes of the near atoms' lines, with no hole, eV": {"O241 1s": 0.16, "O177 1s": 0.13, "O176 1s": 0.19, "Si157 2p": 0.09, "Si148 2p": 0.12, "Si167 2p": 0.1, "O208 1s": 0.02, "O232 1s": 0.06, "O253 1s": 0.02, "O207 1s": 0.03, "O258 1s": 0.05, "Si145 2p": 0.02, "O192 1s": 0.03, "O220 1s": 0.1, "O252 1s": 0.04}}], "agreement_of_the_functionals_on_the_changes": {"margin": 0.1, "all methods": {"on_each_atom's_sign": {"agree": 2, "disagree": 0}, "on_each_pair's_order": {"agree": 0, "disagree": 0, "too_close_to_tell": 1}}, "r²SCAN against HSE06": {"on_each_atom's_sign": {"agree": 2, "disagree": 0}, "on_each_pair's_order": {"agree": 0, "disagree": 0, "too_close_to_tell": 1}, "mean_difference": -0.02, "mean_absolute_difference_as_percent_of_the_mean_size": 6.6, "mean_absolute_difference_in_changes_between_atoms_as_percent_of_their_mean_size": null}, "PBEsol against HSE06": {"on_each_atom's_sign": {"agree": 2, "disagree": 0}, "on_each_pair's_order": {"agree": 0, "disagree": 0, "too_close_to_tell": 1}, "mean_difference": -0.015, "mean_absolute_difference_as_percent_of_the_mean_size": 4.9, "mean_absolute_difference_in_changes_between_atoms_as_percent_of_their_mean_size": null}}, "median minutes for one hole on 32 CPUs, with each functional starting from the last one's orbitals": {"PBEsol": 4.3, "r²SCAN": 4.8, "HSE06": 18.7}, "run_times": ["single points of the ground state in VASP, in PBEsol, then r²SCAN, then HSE06, 2 runs (257 to 258 atoms): 2,171 to 2,175 s each on 32 vCPUs (AMD EPYC, Intel Xeon).", "single points with a core hole in VASP, in PBEsol, then r²SCAN, then HSE06, 8 runs (257 to 258 atoms): 1,509 to 4,754 s each on 32 vCPUs (AMD EPYC, Intel Xeon)."]}